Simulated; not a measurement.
{"formula": "K2MnSb2Se6", "space_group": "C2/m", "property": "Mössbauer parameters", "of": {"nucleus": "121Sb"}, "method": {"name": "r²SCAN+rVV10", "program": "dft", "known_error": "In our tests its isomer shifts missed 16 measured ones by 0.5 mm/s on average, and its quadrupole couplings missed 83 measured ones of various elements, three of them Sb's, by 10% in the median."}, "notes": ["The parameters are for atoms at rest. Velocities are for the γ ray of 37.13 keV. The coupling is eQVzz, for the ground level's tabulated quadrupole moment Q of −543 mb (Stone, IAEA, INDC(NDS)-0833, 2021).", "The hyperfine field rests on the calculated magnetic order, leaves out its orbital and dipolar parts, and isn't given as a value. At Sb in Pd₂MnSb it was 15% too large (Phys. Rev. C 13, OSTI 7362589).", "The isomer shift is against InSb, from the density at the nucleus by a straight line that is fitted to the measured shifts of 16 sites. In our tests that line put InSb itself at +0.47 mm/s, and not at zero. How well it ranks similar crystals hasn't been tested.", "Spin–orbit coupling is left out, which can move the gradients at and beside Sb. In our tests it moved some heavy elements' by next to nothing, and Bi's in Bi₂Se₃ by over half.", "The gradients are those of the magnetic state, whose order, uneven filling of the orbitals or slight distortion can give a site a gradient or an asymmetry that the structure's symmetry forbids.", "The remaining notes are on the crystal's structure and ground state.", "Without a U, r²SCAN+rVV10 can turn an insulating sulfide or selenide with moments into a metal, as r²SCAN did GaV₄S₈ in our tests, though most such metals had no gap in HSE06 either.", "r²SCAN+rVV10 can give a metal moments that are too large, or that the real one lacks, and can choose the wrong order."], "caution": "The crystal's structure or ground state is in some doubt; see the notes after the results.", "values": {"sites": {"Sb": {"isomer_shift_mm_per_s": -6.09, "quadrupole_coupling_mm_per_s": -0.34, "Vzz_1e21_V_per_m2": 0.78, "asymmetry": 0.32, "Vzz_axis": "at 59° to its shortest bond (to Se)", "contact_hyperfine_field_T": null}}}, "structure": {"cell": {"a": 6.826, "b": 11.818, "c": 8.178, "beta": 107.27}, "sites": [["K", "4g", 0, 0.1718, 0], ["Mn", "2c", 0, 0, 0.5], ["Sb", "4h", 0, 0.3284, 0.5], ["Se", "4i", 0.2306, 0, 0.3115], ["Se", "8j", 0.2307, 0.1562, 0.7001]], "relaxed_in": "r²SCAN+rVV10", "starting_structure": "a calculated one from the Alexandria database"}, "ground_state": {"method": "r²SCAN+rVV10", "program": "dft", "energy_above_hull_meV_per_atom": 65, "magnetic_order": "ferromagnetic", "kind_of_order_is_decided_in_this_method": false}, "notes_on_the_results": {"notes": ["At Sb the calculation gives a contact hyperfine field of −97.7 T, counted as positive along the crystal's net spin moment.", "By Löwdin's projections, Sb's valence shell holds 1.85 s and 2.44 p electrons, of which the p orbital along the axis of Vzz holds 0.82 electrons, and the two across it 0.81 each on average. These counts move charge from anions to cations, so they compare only between sites with like neighbours, and to about 0.03 electron. In our tests an imbalance of under 0.2 electron followed the gradient poorly. In a few test crystals an s electron was worth about −19 mm/s of shift, and a p electron +1.", "The remaining notes are on the crystal's structure and ground state.", "The magnetic order is undecided, since the lowest states are too close to rank with confidence."]}, "run_times": {"this_property": ["r²SCAN+rVV10 single point with electric field gradients, 2 runs (11 atoms, spin-polarised): 2.6 min (288 k-points) and 4.1 min (700 k-points) on 16 vCPUs (Intel Xeon).", "r²SCAN+rVV10 single point (11 atoms, 288 k-points, spin-polarised): 2.6 min on 16 vCPUs (Intel Xeon).", "Together these used 2.5 vCPU-hours."]}}